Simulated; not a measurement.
{"formula": "Pd5AgAu2", "space_group": "Pbam", "property": "orbital make-up of the electronic states", "method": {"name": "r²SCAN, with Löwdin's projections of the states", "program": "our DFT code", "known_error": "In our tests on 61 crystals, our DFT code and VASP agreed within 0.05 eV on a centre and 1 point on a share nine times in ten, but another choice of orbitals often changes a share by 10 to 60% of itself, and typically moves a centre by 0.1 eV, or by 0.3 for an early metal's d and 0.7 for a metal's p."}, "notes": ["Our DFT code projects the states on free atoms' orbitals, made orthogonal by Löwdin's method, and our own script averages over energy, so counts and shares are approximate.", "A shell's centre is the mean energy of the middle 80% of its filled states, over all its element's atoms, and its marks are the means around their 10% and 90% points. Its count includes its share of the bonds, so a formally empty shell has one too.", "Energies are from the Fermi level, and states are counted down to −12 eV. A shell may have gaps between its marks, so its centre is a mean and needn't be a level. Weight in a distant band can pull a mark far out, and the centre too.", "Densities of states are of both spins, and are converged to about 5%, except beside narrow peaks and in dips. Those at the Fermi level are averaged over about 0.1 eV, so beside a steep edge they take in its tail.", "The rest of the states lies in shells that aren't named, such as most elements' outer s, or in no orbital, as between the atoms. Most metals' empty p shells aren't projected on, so their neighbours' counts and shares take in part of that weight.", "These states are calculated without spin–orbit coupling, which would split Au 5d."], "structure": {"cell": {"a": 5.66, "b": 11.331, "c": 3.944}, "sites": [["Pd", "2a", 0, 0, 0], ["Pd", "4g", 0.0067, 0.2498, 0], ["Pd", "4h", 0.243, 0.8739, 0.5], ["Ag", "2c", 0, 0.5, 0], ["Au", "4h", 0.2476, 0.626, 0.5]], "relaxed_in": "r²SCAN", "starting_structure": "a calculated one from the Alexandria database"}, "values": {"filled_shells": {"Pd 4d": {"electrons_per_atom": 9.4, "centre_eV": -2.11, "lower_mark_eV": -4.6, "upper_mark_eV": -0.4}, "Ag 4d": {"electrons_per_atom": 9.8, "centre_eV": -4.15, "lower_mark_eV": -5.5, "upper_mark_eV": -2.0}, "Au 5d": {"electrons_per_atom": 9.7, "centre_eV": -3.92, "lower_mark_eV": -5.4, "upper_mark_eV": -1.3}}, "states_at_the_fermi_level_per_eV_per_atom": 0.7, "mean_states_per_eV_per_atom_in_ranges_from_the_fermi_level": {"−1.5 to 0 eV": 1.79, "−0.3 to 0 eV": 1.42, "0 to 0.3 eV": 0.55, "0 to 1.5 eV": 0.32}, "shares_at_the_fermi_level_percent": {"Pd 4d": 82, "Au 5d": 5, "Ag 4d": 2, "the rest": 12}, "states_at_the_fermi_level_per_eV_per_atom_of_its_element": {"Pd 4d": 0.92, "Ag 4d": 0.088, "Au 5d": 0.13}}, "ground_state": {"method": "r²SCAN", "program": "our DFT code", "energy_above_hull_meV_per_atom": 2, "magnetic_order": "none"}, "notes_on_the_results": {"notes": ["Within 1.5 eV of the Fermi level the density of states, per eV and atom and averaged over about 0.1 eV, is highest (2.27) at −0.45 eV. Within 1.5 eV of the Fermi level it is lowest (0.22) at +0.70 eV."]}, "run_times": {"this_property": ["Our DFT code, r²SCAN single point with density of states (16 atoms, 252 k-points, 1,224-point k-mesh for the density of states): 2.4 min on 16 vCPUs (Intel Xeon)."]}}